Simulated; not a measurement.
{"formula": "Cr2VTe4", "space_group": "C2/m", "property": "plasma frequency and Fermi velocity", "method": {"name": "r²SCAN", "program": "The DFT code and BoltzTraP2 26.3.1", "known_error": "In our tests on 28 metals, its plasma frequencies missed the measured ones by 13% in the median and were mostly too high, most of all in the magnets Fe and FeSn, at 1.7 and 2.6 times the measured."}, "notes": ["BoltzTraP2 interpolated the bands from 952 irreducible k-points. The sums over the Fermi surface are at 300 K, without spin–orbit coupling. The plasma frequency is Drude's, unscreened. All electrons are taken to have one mean free path λ, which isn't calculated. Correlations that make electrons heavier are left out.", "These are the figures of the magnetic order that is given, and can change much with that order.", "The remaining notes are on the crystal's structure and ground state.", "r²SCAN can give a metal moments that are too large, or that the real one lacks, and can choose the wrong order."], "values": {"plasma_frequency_eV": 1.51, "rms_fermi_velocity_1e5_m_per_s": 2.66, "resistivity_times_mean_free_path_1e-16_ohm_m2": 62.3, "lowest_plasma_frequency_eV": 1.08, "highest_plasma_frequency_eV": 1.71, "resistivity_times_mean_free_path_along_best_axis_1e-16_ohm_m2": 51.3, "resistivity_times_mean_free_path_along_worst_axis_1e-16_ohm_m2": 101, "spin_polarisation_of_current_percent": 95}, "structure": {"cell": {"a": 14.278, "b": 4.003, "c": 6.978, "beta": 118.42}, "sites": [["Cr", "4i", 0.2601, 0, 0.2751], ["V", "2a", 0, 0, 0], ["Te", "4i", 0.1244, 0, 0.4524], ["Te", "4i", 0.3679, 0, 0.0285]], "relaxed_in": "r²SCAN", "starting_structure": "a calculated one from the Materials Project"}, "ground_state": {"method": "r²SCAN", "program": "dft", "energy_above_hull_meV_per_atom": 0, "magnetic_order": "ferromagnetic"}, "notes_on_the_results": {"notes": ["The plasma frequency is 1.71 eV along b, 1.66 along a and 1.08 normal to the ab plane, with a root mean square of 1.51.", "The resistivity times λ is 51.3 × 10⁻¹⁶ Ω m² along b, 53.1 at 3° from a and 101 at 3° from the normal to the ab plane, with a harmonic mean of 62.3.", "The mean plasma frequency is 1.49 eV for the majority spin and 0.24 eV for the minority spin, which add in squares. In these sums the two spins have 0.31 and 0.00 states per eV and atom. With one relaxation time, the current's spin polarisation is 95%, in favour of the majority spin.", "The remaining notes are on the crystal's structure and ground state.", "An estimate puts this formula's other structure higher. It rests on a stored DFT result in the DFT code's r²SCAN+rVV10, shifted by a fit to the scale of the DFT code's r²SCAN. Only the shift depends on a structure that a learned potential relaxed."]}, "run_times": {"this_property": ["r²SCAN single point with band energies, 6 runs (7 atoms, 576 k-points, spin-polarised): from 42 s (bands at 476 k-points) to 1.7 min (bands at 352 k-points) on 16 vCPUs, summing to 7.0 min.", "BoltzTraP2, band interpolation and Boltzmann transport, 3 runs (7 atoms, 9 bands): from 4 s (137 irreducible k-points) to 8 s (952 irreducible k-points) on 4 vCPUs (AMD EPYC), summing to 16 s.", "Together these used 1.9 vCPU-hours."]}}